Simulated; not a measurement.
{"formula": "Ag12AlSn3", "space_group": "P4/mmm", "property": "optical response and colour of a metal", "method": {"name": "r²SCAN", "program": "dft", "known_error": "In our tests on 21 metals, its reflectance near 633 nm missed the measured one by 4 percentage points in the median, but by 19 to 28 in copper, TiN and AuAl₂, and in an earlier test by 38 in VN."}, "notes": ["The spectrum is that of independent particles, without local fields or spin–orbit coupling. The free electrons' damping isn't calculated, but taken as 0.1 eV. The transitions between bands are smeared by 0.1 eV, and their lifetimes, which would smooth peaks and dips, are left out.", "A reflectance is a flat surface's at normal incidence, and the colour is that of its mirror reflection in daylight. They and ε are means over polarisations. The film is free-standing and has that mean ε, and the sunlight is AM1.5G. The sphere is far smaller than the wavelength, and a value for a range is a mean over photon energy. The dip is the lowest clear local minimum from 390 to 750 nm, and its place is only rough.", "r²SCAN puts the filled d bands of Ag too high, so any transitions from them begin too low, in a true metal by some tenths of an eV.", "The lowest plasmon is taken as the first energy at which ε₁ rises through zero with an ε₂ under 2, or under 5 if that zero is sharp.", "The remaining notes are on the crystal's structure and ground state.", "r²SCAN puts grey tin, the reference for Sn, about 0.1 eV per atom too far below white tin, the metal (against the real difference in Mehl et al., arXiv:2010.07168). So a metal's formation energy can be about 0.1 eV too high for each Sn atom, as our fit to measured intermetallics also finds, with a wide scatter. That changes its energy above the hull only where elemental Sn is a competing phase."], "values": {"unscreened_plasma_energy_of_free_electrons_eV": 7.2, "least_unscreened_plasma_energy_over_polarisations_eV": 6.67, "polarisation_of_plasmon_and_onset": "across c", "lowest_plasmon_eV": null, "interband_onset_eV": null, "reflectance_percent": {"450 nm": 59, "550 nm": 72, "633 nm": 85, "650 nm": 86}, "permittivity_at_633_nm": {"ε1": -17, "ε2": 6.5}, "dip_in_reflectance": {"wavelength_nm": 480, "reflectance_percent": 56}, "interband_ε2": {"0.5 eV": 72, "0.75 eV": 36, "1 eV": 26, "1.25 eV": 23, "1.5 eV": 15, "2 eV": 5.6, "3 eV": 8.8, "5 eV": 4.4}, "plasmonic_quality_−ε1/ε2_at_633_nm": 2.6, "colour_CIELAB": {"L*": 88, "a*": 7, "b*": 12, "C*": 14}, "sunlight_absorbed_by_an_opaque_piece_percent": 20, "daylight_through_a_10_nm_film_percent": 42, "width_of_hyperbolic_range_eV": 0.0, "absorption_of_a_small_sphere_in_water_um2_per_um3": {"400 to 700 nm": 21, "700 to 1350 nm": 1.8}, "mean_interband_ε2_from_800_to_2500_nm": 31}, "structure": {"cell": {"a": 4.189, "c": 16.687}, "sites": [["Ag", "1a", 0, 0, 0], ["Ag", "1b", 0, 0, 0.5], ["Ag", "2g", 0, 0, 0.2436], ["Ag", "4i", 0, 0.5, 0.1155], ["Ag", "4i", 0, 0.5, 0.3717], ["Al", "1c", 0.5, 0.5, 0], ["Sn", "1d", 0.5, 0.5, 0.5], ["Sn", "2h", 0.5, 0.5, 0.2443]], "relaxed_in": "r²SCAN", "starting_structure": "a calculated one from the Alexandria database"}, "ground_state": {"method": "r²SCAN", "program": "dft", "energy_above_hull_meV_per_atom": 51, "magnetic_order": "none"}, "notes_on_the_results": {"notes": ["The free electrons' plasma energy is 7.20 eV (7.4 across c and 6.7 along c). The plasmon is given for light polarised across c, where the crystal conducts best. That polarisation's ε₁ first rises through zero at 8.52 eV, but with an ε₂ of 2.1 that is too damped to count as a plasmon. With such a loss a zero counts only if its width is under a fifth of its energy, and this one's width is more than that energy. That polarisation has no plasmon up to 22 eV.", "Up to 8 eV, the mean ε₂ of the transitions between bands has a local peak of 10 at 2.8 eV. For light polarised across c, the ε₂ of the transitions between bands is already over 1 at 0.3 eV, the lowest energy that is looked at, so no onset is given.", "Between 0.5 and 5 eV, a small sphere of it in water absorbs with its most prominent peak at 4.09 eV, where its cross-section for each volume is 108 μm² per μm³ and ε is −2.8 + 3.8i. The sphere's plasmon needs ε₁ near −3.5 and a small ε₂."]}, "run_times": {"this_property": ["r²SCAN single point with independent-particle optics (16 atoms, 256 k-points, 128-point k-mesh for the optics, 227 bands, k·p interpolation between the k-points): 5.7 min on 4 vCPUs (Intel Xeon)."]}}